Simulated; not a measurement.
{"formula": "Sr2Cu5Zn5", "space_group": "Pmmm", "property": "orbital make-up of the electronic states", "method": {"name": "r²SCAN, with Löwdin's projections of the states", "program": "our DFT code", "known_error": "In our tests on 61 crystals, our DFT code and VASP agreed within 0.05 eV on a centre and 1 point on a share nine times in ten, but another choice of orbitals often changes a share by 10 to 60% of itself, and typically moves a centre by 0.1 eV, or by 0.3 for an early metal's d and 0.7 for a metal's p."}, "notes": ["Our DFT code projects the states on free atoms' orbitals, made orthogonal by Löwdin's method, and our own script averages over energy, so counts and shares are approximate.", "A shell's centre is the mean energy of the middle 80% of its filled states, over all its element's atoms, and its marks are the means around their 10% and 90% points. Its count includes its share of the bonds, so a formally empty shell has one too.", "In our tests against measurement (in arXiv:1505.05245 and arXiv:2007.11150), r²SCAN put the d states of Zn and Cd 1.6 to 3.2 eV too high.", "Energies are from the Fermi level, and states are counted down to −12 eV, or −17 for Zn 3d. A shell may have gaps between its marks, so its centre is a mean and needn't be a level. Weight in a distant band can pull a mark far out, and the centre too.", "Densities of states are of both spins, and are converged to about 5%, except beside narrow peaks and in dips. Those at the Fermi level are averaged over about 0.1 eV, so beside a steep edge they take in its tail.", "The empty d shell of Sr is projected on for the shares, and not for the counts.", "The d shell of Sr is wide enough to take in part of the neighbours' states, so its weight at the Fermi level can be too high."], "caution": "Some of these results are doubtful; see the notes after them.", "values": {"filled_shells": {"Cu 3d": {"electrons_per_atom": 9.8, "centre_eV": -3.13, "lower_mark_eV": -3.9, "upper_mark_eV": -2.4}, "Zn 3d": {"electrons_per_atom": 10.0, "centre_eV": -7.52, "lower_mark_eV": -7.9, "upper_mark_eV": -7.2}}, "states_at_the_fermi_level_per_eV_per_atom": 0.42, "mean_states_per_eV_per_atom_in_ranges_from_the_fermi_level": {"−1.5 to 0 eV": 0.36, "−0.3 to 0 eV": 0.36, "0 to 0.3 eV": 0.5, "0 to 1.5 eV": 0.39}, "shares_at_the_fermi_level_percent": {"Sr 4d": 32, "Cu 3d": 9, "Zn 3d": 1, "the rest": 58}, "states_at_the_fermi_level_per_eV_per_atom_of_its_element": {"Sr 4d": 0.81, "Cu 3d": 0.09, "Zn 3d": 0.008}}, "structure": {"cell": {"a": 4.064, "b": 5.391, "c": 9.281}, "sites": [["Sr", "1a", 0, 0, 0], ["Sr", "1g", 0, 0.5, 0.5], ["Cu", "1d", 0.5, 0, 0.5], ["Cu", "2q", 0, 0, 0.3381], ["Cu", "2r", 0, 0.5, 0.1664], ["Zn", "1f", 0.5, 0.5, 0], ["Zn", "4v", 0.5, 0.2474, 0.2544]], "relaxed_in": "r²SCAN", "starting_structure": "a guess, made by putting other elements into a known structure and scaling its cell"}, "ground_state": {"method": "r²SCAN", "program": "our DFT code", "energy_above_hull_meV_per_atom": 24, "magnetic_order": "none"}, "notes_on_the_results": {"notes": ["Within 1.5 eV of the Fermi level the density of states, per eV and atom and averaged over about 0.1 eV, is highest (0.53) at +0.25 eV. Within 1.5 eV of the Fermi level it is lowest (0.26) at +1.35 eV.", "The rest of the states lies in shells that aren't named, such as most elements' outer s, or in no orbital, as between the atoms. At the Fermi level it is so large that the named shells are a poor description. Most metals' empty p shells aren't projected on, so their neighbours' counts and shares take in part of that weight."]}, "run_times": {"this_property": ["Our DFT code, r²SCAN single point with density of states, 2 runs (12 atoms, 252 k-points, 1,344-point k-mesh for the density of states): 23 to 41 s each on 16 vCPUs.", "Of these, the runs added for the analysis of the shells (methods run: r²SCAN) used 6.1 vCPU-minutes.", "Of these, the runs added for the analysis of the Fermi level (methods run: r²SCAN) used 11 vCPU-minutes.", "A calculation may also rest on runs that weren't added for it."]}}